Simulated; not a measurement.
{"formula": "Ba6CuAg", "space_group": "P-31c", "property": "plasma frequency and Fermi velocity", "method": {"name": "r²SCAN", "program": "The DFT code and BoltzTraP2 26.3.1", "known_error": "In our tests on 28 metals, its plasma frequencies missed the measured ones by 13% in the median and were mostly too high, most of all in the magnets Fe and FeSn, at 1.7 and 2.6 times the measured."}, "notes": ["BoltzTraP2 interpolated the bands from 208 irreducible k-points. The sums over the Fermi surface are at 300 K, without spin–orbit coupling. The plasma frequency is Drude's, unscreened. All electrons are taken to have one mean free path λ, which isn't calculated. Correlations that make electrons heavier are left out.", "These are the figures of the magnetic order that is given, and can change much with that order."], "values": {"plasma_frequency_eV": 1.11, "rms_fermi_velocity_1e5_m_per_s": 1.93, "resistivity_times_mean_free_path_1e-16_ohm_m2": 83.9, "lowest_plasma_frequency_eV": 1.01, "highest_plasma_frequency_eV": 1.16, "resistivity_times_mean_free_path_along_best_axis_1e-16_ohm_m2": 80.4, "resistivity_times_mean_free_path_along_worst_axis_1e-16_ohm_m2": 91.9, "spin_polarisation_of_current_percent": 20}, "structure": {"cell": {"a": 8.106, "c": 15.286}, "sites": [["Ba", "12i", 0.0003, 0.329, 0.6216], ["Cu", "2b", 0, 0, 0], ["Ag", "2c", "1/3", "2/3", 0.25]], "relaxed_in": "r²SCAN", "starting_structure": "a calculated one from the Alexandria database"}, "ground_state": {"method": "r²SCAN", "program": "dft", "energy_above_hull_meV_per_atom": null, "magnetic_order": "ferrimagnetic"}, "notes_on_the_results": {"notes": ["The plasma frequency is 1.16 eV in the ab plane and 1.01 along c, with a root mean square of 1.11.", "The resistivity times λ is 80.4 × 10⁻¹⁶ Ω m² in the ab plane and 91.9 along c, with a harmonic mean of 83.9.", "The mean plasma frequency is 0.86 eV for the majority spin and 0.70 eV for the minority spin, which add in squares. In these sums the two spins have 0.47 and 0.22 states per eV and atom, with root-mean-square velocities of 1.82 and 2.14 × 10⁵ m/s. With one relaxation time, the current's spin polarisation is 20%, in favour of the majority spin.", "The remaining notes are on the crystal's structure and ground state.", "The spin density's absolute value adds up to 3.38 μB per formula unit, and the moments within atomic spheres, without their signs, to 0.15. Before it's relaxed, this state lies 20 meV per atom below the one without spin. DFT often gives a metal weak moments that the real one lacks, so this one's may not be real.", "The energy above the hull has no value, since the competing phases weren't searched for spins that no one atom holds, which could lower them too."]}, "run_times": {"this_property": ["r²SCAN single point with band energies, 4 runs (16 atoms, 144 k-points, spin-polarised): from 9.4 min (bands at 17 k-points) to 25 min (bands at 40 k-points) on 4 vCPUs (Intel Xeon), summing to 58 min.", "r²SCAN single point with band energies, 7 runs (16 atoms, 144 k-points, spin-polarised): from 3.7 min (bands at 84 k-points) to 13 min (bands at 320 k-points) on 16 vCPUs (Intel Xeon), summing to 51 min.", "BoltzTraP2, band interpolation and Boltzmann transport, 4 runs (16 atoms): from 4 s (21 bands, 17 irreducible k-points) to 5 s (22 bands, 208 irreducible k-points) on 4 vCPUs, summing to 18 s.", "Together these used 18 vCPU-hours."]}}